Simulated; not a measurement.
{"title": "Further dissociation, on bare Ge(100), with buckled dimers (p(2×2)): first MoO₂Cl₂ dissociates at its bond to Cl; and in this step the fragment gives Cl to the face", "sort": "further dissociation", "process": "Steps of this sort occur in chemical vapour and atomic layer deposition. These molecules and this surface are one of many combinations that were calculated for comparison, and need not be a working process.", "equation": "MoO₂Cl* → MoO₂* + Cl*", "notation": "A star marks what is bound to the surface.", "surface": "bare Ge(100), with buckled dimers (p(2×2)), carrying the product of MoO₂Cl₂ → MoO₂Cl* + Cl*. Its Mo atom is bonded to three Ge of the face's own", "molecules": ["MoO₂Cl₂, dichlorodioxomolybdenum"], "series": [{"series": "on several surfaces: first MoO₂Cl₂ dissociates at its bond to Cl; and in this step the fragment gives Cl to the face", "what_changes": "the surface", "here": "bare Ge(100), with buckled dimers (p(2×2))"}, {"series": "on bare Ge(100), with buckled dimers (p(2×2)): MoO₂Cl₂ loses one Cl after another, the first as it arrives from the gas", "what_changes": "the number of ligands already lost", "here": 1}], "method": {"slab": "The slab was cut from the bulk crystal, with 7 atomic layers and an H-capped back. The lowest 2 layers and their H are held. The cell has r²SCAN+rVV10's own lattice constants. The p(2×2) buckling stands in for the real face's closely related c(4×2). For this record DFT relaxed all but the 32 held atoms of the slab's 77 (MoGe₅₆H₁₆O₂Cl₂), in a periodic cell of 11.31 by 11.31 Å at 90° (1.28 nm²) that is 25 Å high.", "dft": "Plane-wave PAW DFT in our DFT code, with a cutoff of 540 eV (around which the plane waves fade out), a 2×2 mesh of k-points shifted from Γ by 0.5 and 0.5 of a step, Gaussian smearing of 0.01 eV and a dipole correction. Structures were converged on r²SCAN+rVV10's own forces, to 0.03 eV/Å unless a doubt says otherwise, by our optimiser, in which a learned potential only chooses the next point. Each energy is then a single point with a search for lower electronic states, magnetic ones included. The values in HSE06-D3(BJ), rev-vdW-DF2 and RPBE are such single points on r²SCAN+rVV10's structures, and not those methods' own minima or saddles. RPBE has no dispersion term, so can put a state that dispersion binds, as it does a large adsorbed molecule, far too high.", "search": "Paths were searched with the potential PET-MAD (PET-MAD-S 1.6, learned from r²SCAN without spin), with D3(BJ) added. From 1 choice of reacting atoms it relaxed 191 poses with the bonds half made, tried to climb from 3 of them to saddles, and drove the bonds from 20 other starts, and found 21 paths, repeats included. A second learned potential made 117 further searches for saddles. 4 of the lowest paths were then tried in DFT. The record gives one that runs downhill from the gas if there is one, and otherwise the lowest, preferring those without side reactions. Each saddle has a negative curvature in DFT, and was followed down on both sides. A lower path, or another reaction altogether, may exist.", "zero_point_terms": "They are harmonic, from the vibrations of 10 atoms at and around the reacting bonds, with all the others held. Each is for r²SCAN+rVV10's own states, and needn't suit a method whose value is between others.", "warnings": "The optimiser's points go through the program's interface for dynamics, which can warn of a trajectory's energy whenever the search jumps to an unrelated structure. A real change of electronic state at a given structure shows against its single point, and is then listed as a doubt."}, "known_errors": ["This sort of step hasn't been checked against measurements. Where 17 of our saddles' energies from the gas were set against experiments, mostly for small molecules on silicon and metals, r²SCAN+rVV10 was off by 0.38 eV on average (70% of their mean size), and too low in 16. On the same structures the error was 0.30 eV (55%) in rev-vdW-DF2, 0.28 eV (51%) in RPBE.", "In 97 random steps of this kind, searched with one potential, a second search with twice the tries found a path more than 0.1 eV lower, or one with no barrier, in 16, where barriers averaged 0.9 eV. Three slower ones hadn't ended, and neither search can find a mechanism that wasn't among its routes.", "On our structures, mostly of non-metals, VASP's single points repeated 133 of r²SCAN+rVV10's barriers to 0.008 eV on average (1% of their mean size), and 159 reaction energies to 0.012 eV (1%). A finer k-mesh moved such values by under 0.01 eV on average (under 1%), and by 0.17 eV at most.", "Energies are electronic ones, extrapolated to no smearing, with no zero-point, thermal or entropy terms and no spin–orbit coupling. They hold for this slab and coverage, and the slab's size wasn't varied for this case."], "doubts": ["Some of these results are doubtful; see the notes after them."], "reacting_bonds": {"site_and_mechanism": "towards a Ge atom bonded to three Ge", "bonds_to_form": ["Cl77–Ge52"], "bonds_to_break": ["Mo73–Cl77"]}, "outcome": "One saddle was found on the path.", "values": [{"quantity": "barrier", "definition": "The energy of the saddle less that of the surface before the step.", "eV": {"r²SCAN+rVV10": 1.26, "HSE06-D3(BJ)": 1.17, "rev-vdW-DF2": 1.23, "RPBE": 1.51}, "agreement": "The slab's 3 methods with dispersion span 0.09 eV, or 7% of r²SCAN+rVV10's value.", "zero_point_term_to_add_eV": {"r²SCAN+rVV10": -0.01}}, {"quantity": "reverse barrier", "definition": "The energy of the saddle less that of the path's end.", "eV": {"r²SCAN+rVV10": 0.67, "HSE06-D3(BJ)": 0.84, "rev-vdW-DF2": 0.48, "RPBE": 0.73}, "agreement": "The slab's 3 methods with dispersion span 0.36 eV, or 54% of r²SCAN+rVV10's value.", "zero_point_term_to_add_eV": {"r²SCAN+rVV10": -0.01}}, {"quantity": "reaction energy", "definition": "The energy of the path's end less that of the surface before the step. It's negative where the step releases energy. The product is the minimum in which this path ends, and may not be the lowest.", "eV": {"r²SCAN+rVV10": 0.59, "HSE06-D3(BJ)": 0.33, "rev-vdW-DF2": 0.75, "RPBE": 0.78}, "agreement": "The slab's 3 methods with dispersion agree on the sign, and span 0.42 eV, or 71% of r²SCAN+rVV10's value. RPBE, without dispersion, has the same sign as r²SCAN+rVV10.", "zero_point_term_to_add_eV": {"r²SCAN+rVV10": 0.0}}], "rate_constants": {"about": "log₁₀ of rates in s⁻¹ over one saddle at one site, by harmonic transition-state theory. Each takes its method's energies, and r²SCAN+rVV10's quantum vibrations of the atoms that the zero-point terms cover, with those under 50 cm⁻¹ raised to that. The spread is that of the methods with dispersion. It isn't the whole error, since tunnelling, other paths, anharmonic motion and the other atoms' entropy are left out. None is given where a barrier is too low for the theory, or from a molecule that the method binds by under 3kT. They haven't been checked against measurements, and aren't rates of growth or etching.", "tables": [{"of": "From the surface before the step over the saddle.", "rates": [{"celsius": 100, "log10_per_second": {"r²SCAN+rVV10": -4.8, "HSE06-D3(BJ)": -3.6, "rev-vdW-DF2": -4.3, "RPBE": -8.2}, "spread_in_decades": 1.2}, {"celsius": 200, "log10_per_second": {"r²SCAN+rVV10": -1.2, "HSE06-D3(BJ)": -0.3, "rev-vdW-DF2": -0.8, "RPBE": -3.9}, "spread_in_decades": 0.9}, {"celsius": 300, "log10_per_second": {"r²SCAN+rVV10": 1.1, "HSE06-D3(BJ)": 1.9, "rev-vdW-DF2": 1.4, "RPBE": -1.1}, "spread_in_decades": 0.8}, {"celsius": 400, "log10_per_second": {"r²SCAN+rVV10": 2.8, "HSE06-D3(BJ)": 3.4, "rev-vdW-DF2": 3.0, "RPBE": 0.9}, "spread_in_decades": 0.6}]}, {"of": "Backwards from the path's end over the saddle.", "rates": [{"celsius": 100, "log10_per_second": {"r²SCAN+rVV10": 3.4, "HSE06-D3(BJ)": 1.0, "rev-vdW-DF2": 5.9, "RPBE": 2.5}, "spread_in_decades": 4.9}, {"celsius": 200, "log10_per_second": {"r²SCAN+rVV10": 5.2, "HSE06-D3(BJ)": 3.4, "rev-vdW-DF2": 7.3, "RPBE": 4.6}, "spread_in_decades": 3.9}, {"celsius": 300, "log10_per_second": {"r²SCAN+rVV10": 6.5, "HSE06-D3(BJ)": 4.9, "rev-vdW-DF2": 8.1, "RPBE": 5.9}, "spread_in_decades": 3.2}, {"celsius": 400, "log10_per_second": {"r²SCAN+rVV10": 7.3, "HSE06-D3(BJ)": 6.0, "rev-vdW-DF2": 8.8, "RPBE": 6.9}, "spread_in_decades": 2.8}]}]}, "notes": ["A separate search over sites and conformers found no product of this equation alone that lies more than 0.05 eV below this path's."], "states": {"about": "All of these are r²SCAN+rVV10's, unless a key names another method. An atom's number is its place in the cell, and a bonded neighbour is any atom within about 1.3 times the sum of the covalent radii, which at a saddle can be a mere contact. Energies count from the surface before the step, with any arriving gas far away. An imaginary wavenumber is from DFT's curvature along a direction that the optimiser's model gave, so its size is a lower limit. Bader's charges are left out where their basins were doubtful, and on a slab with covalent bonds between like atoms, where their signs can mislead. Löwdin's are on another scale, and are too positive by the electrons that their orbitals miss, as their mean shows. A slab's gap and edges are those of the whole thin slab at its k-points, surface states and underside included, so they aren't the material's own. Those points omit Γ, so they can overstate even the slab's gap, and serve only to compare states. The dipole is the whole cell's, and is positive where its positive end is on top.", "in_order": [{"state": "the surface before the step", "is": "a minimum", "energy_eV": 0.0, "lengths_Å": {"Cl77–Ge52": 5.26, "Mo73–Cl77": 2.26}, "bonded_neighbours_Å": {"Ge52": "Ge45 2.52, Ge44 2.53, Ge49 2.58", "Mo73": "O75 1.68, O74 1.84, Cl77 2.26, Ge50 2.54, Ge42 2.82", "Cl77": "Mo73 2.26"}, "loewdin_charges_e": {"Ge52": -0.07, "Mo73": 1.35, "Cl77": -0.24, "mean of all atoms": 0.03}, "gap_eV": {"r²SCAN+rVV10": 0.64, "HSE06-D3(BJ)": 0.99}, "band_edges_from_the_vacuum_eV": {"r²SCAN+rVV10": {"highest_filled": -5.49, "lowest_empty": -4.85}, "HSE06-D3(BJ)": {"highest_filled": -5.65, "lowest_empty": -4.65}}, "dipole_e_Å": -0.5}, {"state": "the path's start", "is": "a minimum", "energy_eV": 0.0, "lengths_Å": {"Cl77–Ge52": 5.25, "Mo73–Cl77": 2.26}}, {"state": "the saddle", "is": "a saddle", "energy_eV": 1.26, "lengths_Å": {"Cl77–Ge52": 2.52, "Mo73–Cl77": 2.65}, "angles_deg": {"Mo73–Cl77–Ge52": 99}, "imaginary_wavenumber_per_cm": 54, "bonded_neighbours_Å": {"Ge52": "Ge45 2.46, Ge49 2.49, Ge44 2.53, Cl77 2.52", "Mo73": "O75 1.68, O74 1.89, Ge50 2.52, Ge42 2.59, Cl77 2.65", "Cl77": "Ge52 2.52, Mo73 2.65"}, "loewdin_charges_e": {"Ge52": 0.21, "Mo73": 1.12, "Cl77": -0.28, "mean of all atoms": 0.03}, "gap_eV": {"r²SCAN+rVV10": 0.54, "HSE06-D3(BJ)": 0.88}, "dipole_e_Å": -0.53}, {"state": "the path's end", "is": "a minimum", "energy_eV": 0.59, "lengths_Å": {"Cl77–Ge52": 2.17, "Mo73–Cl77": 5.18}, "bonded_neighbours_Å": {"Ge52": "Cl77 2.17, Ge44 2.45, Ge45 2.46, Ge49 2.52", "Mo73": "O75 1.69, O74 1.88, Ge50 2.43, Ge42 2.55", "Cl77": "Ge52 2.17"}, "loewdin_charges_e": {"Ge52": 0.3, "Mo73": 1.06, "Cl77": -0.24, "mean of all atoms": 0.03}, "gap_eV": {"r²SCAN+rVV10": 0.64, "HSE06-D3(BJ)": 1.04}, "dipole_e_Å": -0.57}]}, "structures": {"about": "Positions in Å of the reacting groups and the atoms that hold them, with the vacuum along +z. The slab is periodic in its plane, so two bonded atoms may be printed a cell apart. The minima and saddles are r²SCAN+rVV10's.", "the path's start": "Ge42 7.13 6.96 13.86; Ge44 7.10 1.59 14.09; Ge45 9.74 4.17 14.07; Ge49 6.31 4.95 15.13; Ge50 9.09 7.89 15.17; Ge52 8.11 3.22 15.75; Mo73 7.02 7.57 16.60; O74 6.02 6.02 16.67; O75 6.14 8.99 16.41; Cl77 8.20 7.67 18.53", "the saddle": "Ge42 7.08 7.10 13.95; Ge44 7.07 1.46 14.16; Ge45 9.85 4.32 13.98; Ge49 5.86 5.16 14.90; Ge50 9.36 7.86 15.74; Ge52 7.82 3.65 15.19; Mo73 7.05 7.26 16.54; O74 5.63 6.00 16.50; O75 6.60 8.86 16.81; Cl77 8.33 5.04 17.22", "the path's end": "Ge42 7.00 7.01 13.86; Ge44 7.03 1.45 14.03; Ge45 9.85 4.31 14.01; Ge49 6.12 5.11 15.14; Ge50 9.32 7.93 15.59; Ge52 7.94 3.37 15.25; Mo73 7.00 7.74 16.30; O74 6.14 6.12 16.72; O75 6.34 9.29 16.30; Cl77 8.46 2.87 17.30"}, "notes_on_the_results": {"doubts": ["Another proposed path, which might be lower, came to nothing in DFT. It reacted in another way first."]}, "run_times": ["search for the lowest product with the learned potential PET-MAD and D3(BJ), 2 runs (77 atoms): 133 to 208 s each on 16 vCPUs (AMD EPYC, Intel Xeon).", "first guesses at the step's saddles with the learned potential PET-MAD and D3(BJ), 2 runs (77 atoms): 206 to 398 s each on 16 vCPUs (AMD EPYC, Intel Xeon).", "relaxations with a learned potential, and not DFT, 2 runs (77 atoms): 32 to 57 s each on one shared H100.", "checks of the proposed structures with the learned potential PET-MAD and D3(BJ), 3 runs (77 atoms): 14 to 85 s each on 8 vCPUs (AMD EPYC, Intel Xeon).", "r²SCAN+rVV10 relaxation in our DFT code, with the learned potential PET-MAD choosing the steps, 10 runs (72 to 77 atoms): 78 to 883 s each on 16 vCPUs (AMD EPYC, Intel Xeon).", "r²SCAN+rVV10 single point in our DFT code, with a search for lower electronic states, 13 runs (72 to 77 atoms): 264 to 1,427 s each on 16 vCPUs (AMD EPYC, AMD EPYC 9755, Intel Xeon, Intel Xeon 6975P-C).", "r²SCAN+rVV10 relaxation of a molecule in our DFT code, with the learned potential PET-MAD choosing the steps (5 atoms): 17 s on 8 vCPUs (AMD EPYC).", "r²SCAN+rVV10 single point of a molecule in our DFT code, with a search for lower electronic states (5 atoms): 25 s on 8 vCPUs (AMD EPYC).", "search for the step's paths with the learned potential PET-MAD and D3(BJ) (77 atoms): 988 s on 16 vCPUs (AMD EPYC).", "searches for saddles and their ends with a learned potential, and not DFT, 3 runs (77 atoms): 2 to 64 s each on one shared H100.", "turning groups about their bonds, with no energies: 2 s on 4 vCPUs (AMD EPYC).", "r²SCAN+rVV10 search for saddles and their ends in our DFT code, with the learned potential PET-MAD choosing the steps (77 atoms): 2,116 s on 16 vCPUs (AMD EPYC).", "rev-vdW-DF2 single point in our DFT code, with a search for lower electronic states (77 atoms): 190 s on 16 vCPUs (Intel Xeon).", "RPBE single point in our DFT code, with a search for lower electronic states (77 atoms): 111 s on 16 vCPUs (AMD EPYC).", "HSE06-D3(BJ) single point in our DFT code, with a search for lower electronic states (77 atoms): 1,018 s on 16 vCPUs (Intel Xeon).", "rev-vdW-DF2 single points on 2 structures in our DFT code, with a search for lower electronic states (77 atoms): 554 s on 16 vCPUs (Intel Xeon).", "RPBE single points on 2 structures in our DFT code, with a search for lower electronic states (77 atoms): 377 s on 16 vCPUs (AMD EPYC).", "a run of our DFT code that needed more memory (77 atoms): 1,439 s on 16 vCPUs (AMD EPYC).", "HSE06-D3(BJ) single points on 2 structures in our DFT code, with a search for lower electronic states (77 atoms): 2,730 s on 32 vCPUs (Intel Xeon).", "r²SCAN+rVV10 force constants by finite differences in our DFT code, 3 runs (77 atoms): 1,034 to 2,872 s each on 16 vCPUs (AMD EPYC, Intel Xeon)."]}